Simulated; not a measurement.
{"material": "Fm-3m Co₂FeAl(111) on Fm-3m PtIn₂(111)", "family": "joints between two conductors", "design": {"substrate": "PtIn2", "film": "Co2FeAl", "fit": 1}, "method": "One abrupt interface between two stoichiometric slabs in vacuum, at 0 K, with the film strained to the substrate. Indices are on the axes of each space group's standard setting. Each crystal was relaxed beforehand in r²SCAN+rVV10 in VASP. The learned potential PET-MAD ranked its faces and endings, and with D3 chose the arrangement, and but for magnetic metals and some other magnets set the film's thinning and inner displacements and each slab's far face, which DFT holds as they are. r²SCAN+rVV10 in our DFT code (PAW, 480 eV, dipole correction) relaxed up to 6 Å on each side of the interface, and the same atoms of each slab alone, for up to three pairs of endings. The values are those of the pair with the highest work of separation less the cost of its two cuts, which is the potential's less what the bare slabs gain in DFT.", "check_against_measurements": {"summary": "The works were compared with published values for 30 pairs. The 6 pairs of solid elements, whose values rest on estimated surface energies, were 0.27 J/m² off (root mean square), but the 24 of a metal on a carbide, nitride or boride, mostly measured as liquid drops and then raised by 28% (the median by which the solid metals' calculated surface energies exceed their liquids' measured surface tensions), were 1.3 J/m² too high on average, and their differences hardly beat predicting none (1.15 against 1.26 J/m²). The work functions of 41 faces, nearly all of elements, were 0.31 eV off, and 0.11 eV too low on average. Works between other compounds, and the distance, are unchecked. About a fifth of the library was added after this comparison: most of its magnets, ordered alloys and semimetals, every crystal of over 24 atoms, and those with Pr, Nd or a noble gas.", "properties": {"work of separation": {"bar": "missed, with an error in a change of 1.18 J/m², against a bar of 0.45 and 1.44 for predicting no change", "least_change_taken_as_resolved": "1.45 J/m²"}, "contact potential": {"bar": "missed, with an error in a change of 0.41 eV, against a bar of 0.30 and 0.82 for predicting no change", "least_change_taken_as_resolved": "0.45 eV"}}}, "warnings": ["Nothing tests how far the two crystals would react in time, or whether this interface could be grown. Other faces, endings or oxygen contents can give very different values."], "caution": "Some of these results are doubtful; see the notes after them.", "substrate": {"formula": "PtIn2", "space_group": "Fm-3m", "lattice_lengths_A": [6.387, 6.387, 6.387], "face": "(111)", "cells_in_the_ending": 1, "outer_planes_before_relaxing": "In, Pt at 0.9 Å, In at 1.8 Å", "on_the_relaxed_bare_face": "each element's outermost atom lies at a depth of 0.0 Å for In and 0.9 Å for Pt", "bare_work_function_eV": 4.27}, "film": {"formula": "Co2FeAl", "space_group": "Fm-3m", "lattice_lengths_A": [5.644, 5.644, 5.644], "face": "(111)", "cells_in_the_ending": 1, "outer_planes_before_relaxing": "Co, Fe at 0.8 Å, Co at 1.6 Å, Al at 2.4 Å", "on_the_relaxed_bare_face": "each element's outermost atom lies at a depth of 0.0 Å for Co, 0.9 Å for Fe and 2.4 Å for Al", "note": "The lattice lengths are the unstrained crystal's, and the bare levels the strained film's.", "bare_work_function_eV": 3.96}, "fit": "4 cells of Co₂FeAl(111) on 3 of PtIn₂(111), with [1-10] along [1-21], in 53.0 Å² and 100 atoms; the film is strained by −2.0% and −2.0% in the plane and +2.2% along its normal", "values": {"work_of_separation_J_per_m2": 2.65, "shortest_distance_across_A": 2.49, "contact_potential_eV": -0.32}, "standard_errors": {}, "definitions": {"work_of_separation_J_per_m2": "The energy to part the interface into two relaxed slabs, with the film still strained.", "shortest_distance_across_A": "The shortest distance between an atom of the substrate and one of the film.", "contact_potential_eV": "The film's work function less the substrate's, on the bare faces that join."}, "search": ["the learned potential PET-MAD, with D3's dispersion, relaxed 30 placings of 3 pairs of endings, and has a work of separation of 2.79 J/m² for this one", "PtIn₂ ends, before relaxing and in one cell of its face, in In, Pt at 0.9 Å, In at 1.8 Å", "Co₂FeAl ends, before relaxing and in one cell of its face, in Co, Fe at 0.8 Å, Co at 1.6 Å, Al at 2.4 Å", "the potential has no spin, and was given Ni in place of Co and Cr in place of Fe", "in the search, ferromagnetic Co₂FeAl kept its bulk's structure throughout"], "other_endings": ["in the same DFT with Co₂FeAl ending in Fe, Co at 0.8 Å, Al at 1.6 Å, Co at 2.4 Å, which ranks 0.62 J/m² behind: contact potential −0.06 eV and work of separation 2.30 J/m², with a bare work function of 4.21 eV for Co₂FeAl and Fe–In nearest across (its joined cell's furthest atom, of Pt, moved 0.51 Å)", "in the same DFT with Co₂FeAl ending in Al, Co at 0.8 Å, Fe at 1.6 Å, Co at 2.4 Å, which ranks 0.78 J/m² behind: contact potential +0.08 eV and work of separation 1.89 J/m², with a bare work function of 4.35 eV for Co₂FeAl and Al–In nearest across (its joined cell's furthest atom, of In, moved 0.83 Å)"], "bonding": "shortest distance across 2.49 Å (Co–Pt, the film's atom first); contacts within 1.17 times their covalent radii and 0.7 Å of both atoms' shortest: Co–Pt 13.2 per nm² at 2.49–2.89 Å, Co–In 22.6 per nm² at 2.52–3.05 Å, Fe–Pt 7.5 per nm² at 2.76–3.00 Å, Fe–In 13.2 per nm² at 2.79–3.16 Å", "structure": {"cell_A": [[0.0, 7.822, 0.0], [-6.774, -3.911, 0.0], [0.0, 0.0, 40.32]], "symbols": "In Pt In In Pt In In Pt In In Pt In In Pt In In Pt In In Pt In In Pt In In Pt In In Pt In In Pt In In Pt In Al Co Fe Co Al Co Fe Co Al Co Fe Co Al Co Fe Co Al Co Fe Co Al Co Fe Co Al Co Fe Co Al Co Fe Co Al Co Fe Co Al Co Fe Co Al Co Fe Co Al Co Fe Co Al Co Fe Co Al Co Fe Co Al Co Fe Co Al Co Fe Co", "substrate_atoms": 36, "positions_from_the_learned_potential_A": [[-4.51, 2.61, 6.91], [-4.51, -0.0, 7.75], [-2.25, 1.3, 8.67], [-4.51, 0.0, 10.51], [-2.26, 1.3, 11.43], [-4.52, 2.61, 12.35], [-2.26, 1.3, 14.19], [-4.51, 2.51, 15.13], [-4.57, -0.12, 16.27], [-4.74, 2.7, 17.83], [-4.53, -0.85, 18.96], [-3.0, 1.09, 19.82], [-6.77, -1.3, 6.91], [-6.77, 3.91, 7.75], [-4.51, 5.22, 8.67], [-6.77, -3.91, 10.51], [-4.52, -2.61, 11.43], [-6.77, -1.3, 12.35], [-4.52, -2.61, 14.19], [-6.77, -1.29, 15.1], [-6.75, -3.89, 15.8], [-6.63, -2.46, 18.49], [-6.48, 3.04, 19.84], [-3.13, 4.87, 19.75], [-2.25, 6.52, 6.91], [-2.25, 3.91, 7.75], [-6.77, 1.3, 8.67], [-2.26, 3.91, 10.51], [-0.0, 5.21, 11.43], [-2.26, 6.52, 12.35], [-0.0, 5.21, 14.19], [-2.29, -1.25, 15.12], [-2.26, 3.98, 15.83], [-1.9, -1.03, 17.85], [-2.08, 2.95, 18.2], [-0.07, 4.43, 18.96], [-5.31, 1.07, 33.41], [-6.44, 3.02, 32.58], [-0.79, 4.98, 31.74], [-5.31, 1.07, 30.91], [-6.44, 3.02, 30.08], [-0.79, 4.98, 29.25], [-5.31, 1.07, 28.41], [-6.44, 3.02, 27.58], [-0.79, 4.98, 26.75], [-5.31, 1.07, 25.92], [-6.44, 3.02, 25.08], [-0.79, 4.98, 24.25], [-5.31, 1.07, 23.42], [-6.44, 3.02, 22.59], [-0.79, 4.98, 21.75], [-5.31, 1.07, 20.92], [-5.31, -2.84, 33.41], [-6.44, -0.89, 32.58], [-0.79, 1.07, 31.74], [-5.31, -2.84, 30.91], [-6.44, -0.89, 30.08], [-0.79, 1.07, 29.25], [-5.31, -2.84, 28.41], [-6.44, -0.89, 27.58], [-0.79, 1.07, 26.75], [-5.31, -2.84, 25.92], [-6.44, -0.89, 25.08], [-0.79, 1.07, 24.25], [-5.31, -2.84, 23.42], [-6.44, -0.89, 22.59], [-0.79, 1.07, 21.75], [-5.31, -2.84, 20.92], [-1.92, 3.02, 33.41], [-3.05, 4.98, 32.58], [-4.18, 3.02, 31.74], [-1.92, 3.02, 30.91], [-3.05, 4.98, 30.08], [-4.18, 3.02, 29.25], [-1.92, 3.02, 28.41], [-3.05, 4.98, 27.58], [-4.18, 3.02, 26.75], [-1.92, 3.02, 25.92], [-3.05, 4.98, 25.08], [-4.18, 3.02, 24.25], [-1.92, 3.02, 23.42], [-3.05, 4.98, 22.59], [-4.18, 3.02, 21.75], [-1.92, 3.02, 20.92], [-1.92, -0.89, 33.41], [-3.05, 1.07, 32.58], [-4.18, -0.89, 31.74], [-1.92, -0.89, 30.91], [-3.05, 1.07, 30.08], [-4.18, -0.89, 29.25], [-1.92, -0.89, 28.41], [-3.05, 1.07, 27.58], [-4.18, -0.89, 26.75], [-1.92, -0.89, 25.92], [-3.05, 1.07, 25.08], [-4.18, -0.89, 24.25], [-1.92, -0.89, 23.42], [-3.05, 1.07, 22.59], [-4.18, -0.89, 21.75], [-1.92, -0.89, 20.92]], "relaxed_positions_A": [[-4.51, 2.61, 6.91], [-4.51, 0.0, 7.75], [-2.25, 1.3, 8.67], [-4.51, 0.0, 10.51], [-2.26, 1.3, 11.43], [-4.52, 2.61, 12.35], [-2.26, 1.3, 14.19], [-4.52, 2.52, 15.12], [-4.55, -0.12, 16.25], [-4.7, 2.64, 17.81], [-4.44, -0.78, 18.99], [-2.94, 1.18, 19.87], [-6.77, -1.3, 6.91], [-6.77, 3.91, 7.75], [-4.51, 5.22, 8.67], [-6.77, -3.91, 10.51], [-4.52, -2.61, 11.43], [-6.77, -1.3, 12.35], [-4.52, -2.61, 14.19], [-6.77, -1.29, 15.12], [-6.75, -3.9, 15.8], [-6.52, -2.39, 18.34], [-6.45, 3.11, 19.82], [-3.17, 4.84, 19.77], [-2.25, 6.52, 6.91], [-2.25, 3.91, 7.75], [-6.77, 1.3, 8.67], [-2.26, 3.91, 10.51], [0.0, 5.21, 11.43], [-2.26, 6.52, 12.35], [0.0, 5.21, 14.19], [-2.28, -1.25, 15.12], [-2.26, 3.98, 15.82], [-1.89, -1.06, 17.87], [-2.03, 2.99, 18.2], [-0.02, 4.46, 19.0], [-5.3, 1.11, 33.32], [-6.43, 3.06, 32.48], [-0.78, 5.02, 31.65], [-5.3, 1.11, 30.82], [-6.43, 3.06, 29.99], [-0.78, 5.02, 29.15], [-5.3, 1.11, 28.32], [-6.43, 3.06, 27.49], [-0.78, 5.02, 26.66], [-5.3, 1.11, 25.84], [-6.43, 3.06, 25.02], [-0.78, 5.02, 24.21], [-5.3, 1.11, 23.41], [-6.41, 3.07, 22.5], [-0.75, 5.02, 21.79], [-5.31, 1.09, 21.01], [-5.3, -2.81, 33.32], [-6.43, -0.85, 32.48], [-0.78, 1.11, 31.65], [-5.3, -2.81, 30.82], [-6.43, -0.85, 29.99], [-0.78, 1.11, 29.15], [-5.3, -2.81, 28.32], [-6.43, -0.85, 27.49], [-0.78, 1.11, 26.66], [-5.3, -2.81, 25.83], [-6.43, -0.85, 25.02], [-0.78, 1.1, 24.2], [-5.29, -2.8, 23.37], [-6.43, -0.85, 22.55], [-0.79, 1.08, 21.8], [-5.42, -2.69, 20.92], [-1.91, 3.06, 33.32], [-3.04, 5.02, 32.48], [-4.17, 3.06, 31.65], [-1.91, 3.06, 30.82], [-3.04, 5.02, 29.99], [-4.17, 3.06, 29.15], [-1.91, 3.06, 28.32], [-3.04, 5.02, 27.49], [-4.17, 3.06, 26.66], [-1.91, 3.06, 25.83], [-3.04, 5.02, 25.01], [-4.17, 3.07, 24.18], [-1.91, 3.07, 23.38], [-3.04, 5.01, 22.5], [-4.17, 3.09, 21.7], [-1.68, 3.09, 20.93], [-1.91, -0.85, 33.32], [-3.04, 1.11, 32.48], [-4.17, -0.85, 31.65], [-1.91, -0.85, 30.82], [-3.04, 1.11, 29.99], [-4.17, -0.85, 29.15], [-1.91, -0.85, 28.32], [-3.04, 1.11, 27.49], [-4.17, -0.85, 26.66], [-1.91, -0.85, 25.83], [-3.04, 1.11, 25.02], [-4.16, -0.85, 24.19], [-1.91, -0.85, 23.37], [-3.05, 1.12, 22.53], [-4.19, -0.85, 21.74], [-1.92, -0.91, 20.92]], "largest_force_eV_per_A": 0.077}, "notes_on_the_results": {"warnings": ["The joined cell has rearranged, moving an atom of In in PtIn₂ by 1.4 Å, and another search could end elsewhere."]}, "run_times": ["structure search with the learned potential PET-MAD and D3 (100 atoms): 162 s on 16 vCPUs (Intel Xeon).", "r²SCAN+rVV10 relaxation of a slab in our DFT code, 7 runs (36 to 100 atoms): 84 to 3,643 s each on 16 vCPUs (AMD EPYC).", "r²SCAN+rVV10 single point of a slab in our DFT code, 3 runs (100 atoms): 399 to 964 s each on 60 vCPUs (AMD EPYC, Intel Xeon).", "r²SCAN+rVV10 single point of a slab in our DFT code, 4 runs (36 to 64 atoms): 48 to 526 s each on 16 vCPUs (AMD EPYC)."]}